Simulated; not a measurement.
{"formula": "Fr2KTlBr6", "space_group": "Fm-3m", "property": "spin–orbit splittings at the band edges", "method": {"name": "r²SCAN with spin–orbit coupling", "program": "dft", "known_error": "In our tests on 11 semiconductors with no atom heavier than tellurium, r²SCAN's split-off energies were typically 5% under the measured ones (in Carrier and Wei, arXiv:cond-mat/0403409), while its gaps are usually too narrow, and its spin splittings have had only one test against measurement (Sakano et al., arXiv:1205.3005)."}, "notes": ["The bands, and so the gap, were made self-consistent with spin–orbit coupling, with no atom moved.", "The crystal has an inversion, which with time reversal keeps every level twofold, so no band's spins are split.", "The remaining notes are on the crystal's structure and ground state.", "Nearly all the compounds of Fr from which the hull is built are copies of like elements' compounds, so a missing competing phase is likelier than usual.", "The gap of a halide in r²SCAN+rVV10 is typically 25 to 35% too narrow, by our tests."], "caution": "Some of these results are doubtful; see the notes after them.", "structure": {"cell": {"a": 11.584}, "sites": [["Fr", "8c", 0.25, 0.25, 0.25], ["K", "4a", 0, 0, 0], ["Tl", "4b", 0.5, 0.5, 0.5], ["Br", "24e", 0.264, 0, 0]], "relaxed_in": "r²SCAN+rVV10", "starting_structure": "a guess, made by putting other elements into another crystal's structure, with its cell estimated from like compounds, by learned potentials and a fit to DFT's volumes"}, "values": {"r²SCAN_gap_without_the_coupling_eV": 1.91, "r²SCAN_gap_with_the_coupling_eV": 1.83, "valence_top_at": "Γ", "conduction_bottom_at": "Γ", "valence_spin_splitting_meV": 0, "valence_spin_splitting_coefficient_α_eV_Å": 0, "conduction_spin_splitting_meV": 0, "conduction_spin_splitting_coefficient_α_eV_Å": 0}, "ground_state": {"method": "r²SCAN+rVV10", "program": "dft", "energy_above_hull_meV_per_atom": 21, "magnetic_order": "none"}, "notes_on_the_results": {"notes": ["Without the coupling, the valence edge at Γ is a threefold level. With it, the second pair of levels there lies under 1 meV lower than the first, and the third 224 meV lower. The closest fit to one threefold level has a split-off energy of 224 meV. That doesn't count as a value, since without the coupling another level lies 314 meV lower, and the coupling here may be strong enough to mingle the two.", "Without the coupling, the conduction edge isn't a threefold level that lies clear of the other bands, so it gets no split-off energy."]}, "run_times": {"this_property": ["r²SCAN single point, 2 runs (10 atoms): 8 s (3×3×3 k-mesh) and 10 s (5×5×5 k-mesh) on 4 vCPUs (Intel Xeon).", "r²SCAN single point with band energies, 2 runs (10 atoms, 3×3×3 k-mesh): 7 s (bands at 2 k-points) and 15 s (bands at 22 k-points) on 4 vCPUs (Intel Xeon).", "r²SCAN+SOC single point with band energies (10 atoms, 3×3×3 k-mesh, with a search for the band edges over many further k-points): 44 s on 16 vCPUs (Intel Xeon).", "Together these used 14 vCPU-minutes."]}}